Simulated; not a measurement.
{"formula": "SrGa4O7", "space_group": "C2/c", "property": "barrier to an ion's migration", "of": {"ion": "Sr", "charge": 2, "mechanism": "interstitial", "path": "the easiest"}, "method": {"name": "r²SCAN in a supercell, on paths from nudged elastic bands in the learned potential PET-MAD", "program": "The DFT code, with UPET 0.3.1 and ASE 3.30 for the paths", "known_error": "For insulators' own interstitials we have compared only four barriers with measurements, and plain r²SCAN was 0.2 to 0.4 eV too low for F in three fluorites, and 0.06 for Ag in AgBr."}, "notes": ["The barrier is the least energy, above the lowest form of one isolated interstitial, at which the hops that were found join into an endless path. The energy to make the interstitial, its binding to other defects, and zero-point motion are left out.", "The supercell has 48 atoms and repeats every 8.9 Å, with the crystal's lattice held. The interstitial is made by adding Sr²⁺, against a uniform background charge, so no polaron goes with it.", "The potential's own values, the hops' lengths and the size corrections come from structures that the learned potential PET-MAD relaxed and DFT didn't. The potential was trained on r²SCAN, and has no notion of charge.", "Each energy has its own size correction, for the strain between the defect and its periodic copies, which the potential finds in a cell of 288 atoms. By a sum over point charges, the charge's interaction with its copies makes the barrier too high by about 0.7 eV divided by the static permittivity, which wasn't calculated.", "Fixed settings of the search for hops, unless a run says otherwise: BFGS relaxes the defect's forms to 0.015 eV/Å or for 150 steps, whichever comes first. A band starts with 5 to 9 images between its ends, and has springs of 1 eV/Å² and the improved tangent. FIRE moves it to 0.3 eV/Å or for 25 steps, and then, with its top image climbing and looser limits for the others, to 0.04 eV/Å or for 80 steps. A band that passes a resting place is split there. A top image that hasn't settled is then moved on its own, by BFGS. A hop is given up if its ends relax to other places, if over 0.12 eV/Å is left on its top image, or if an atom jumps over 2.2 Å between images. In a larger cell BFGS relaxes each form and saddle to 0.01 eV/Å or for 110 steps, with a saddle kept from moving along its band. Any band still running 120 minutes into the search is stopped, and so is any relaxation at 180 minutes.", "Fixed settings of DFT's correction of a hop: it takes up to 10 quasi-Newton steps, which start from the potential's force constants and move no atom over 0.2 Å. They end once the next is predicted to change the energy by under 0.02 eV, or 0.06 after the last that is allowed, and that change is added. A saddle whose first forces reach 0.15 eV/Å (rms) is also tested by a step off it, if any step is left.", "The remaining notes are on the crystal's structure and ground state.", "The gap in r²SCAN is typically 20 to 30% too narrow, by our tests."], "caution": "Some of these results are doubtful; see the notes after them.", "structure": {"cell": {"a": 13.488, "b": 9.215, "c": 5.713, "beta": 105.82}, "sites": [["Sr", "4e", 0, 0.1867, 0.25], ["Ga", "8f", 0.1195, 0.4396, 0.7596], ["Ga", "8f", 0.1684, 0.0881, 0.797], ["O", "4e", 0, 0.4651, 0.25], ["O", "8f", 0.1162, 0.0455, 0.0528], ["O", "8f", 0.1205, 0.2576, 0.6466], ["O", "8f", 0.1887, 0.4375, 0.0947]], "relaxed_in": "r²SCAN", "starting_structure": "a measured one from the Crystallography Open Database"}, "values": {"barrier_eV": 0.48, "path_crosses_the_crystal": "along [101]", "hops_calculated_in_DFT": [{"between": "two like interstitial sites", "atoms_move_by_Å": [2.99, 2.99], "saddle_above_the_lowest_form_eV": 0.48}, {"between": "two like interstitial sites", "atoms_move_by_Å": [3.7, 2.99], "saddle_above_the_lowest_form_eV": 0.49}, {"between": "two like interstitial sites", "atoms_move_by_Å": [3.7, 3.7], "saddle_above_the_lowest_form_eV": 0.49}], "neighbours_of_the_ion_that_moves_farthest": {"at_the_limiting_saddle": "4 O at 2.33 to 2.64 Å, 2 more O at 2.73 to 3.00 Å and 7 Ga at 3.06 to 3.51 Å", "nearest_other_atom_there": "O at 3.45 Å", "nearest_O_there_had_they_not_moved": "2.10 to 2.77 Å"}, "size_correction_in_the_barrier_eV": -0.13, "by_the_learned_potential_alone": {"barrier_eV": 0.56, "energies_along_the_limiting_hop_without_size_correction_eV": [0.0, 0.26, 0.6, 0.69, 0.54, 0.24, 0.01], "limiting_hop_bows_by_Å": 0.5}}, "ground_state": {"method": "r²SCAN", "program": "dft", "energy_above_hull_meV_per_atom": 4, "magnetic_order": "none"}, "notes_on_the_results": {"notes": ["As the potential relaxes it, without DFT, the interstitial is at (0.27, 0.74, 0.07), with 5 O at 2.38 to 2.68 Å, 2 more O at 2.82 to 2.95 Å and 6 Ga at 2.99 to 3.37 Å.", "The path also needs 1 other kind of hop, with a lower saddle, which this calculation left to the potential.", "On the potential's interstitial and saddle, r²SCAN found forces of 0.18 eV/Å (rms). Relaxing them in r²SCAN moved atoms by up to 0.14 Å. That took 1 step for the interstitial and 1 step for the saddle.", "No barrier is given for all three directions, since DFT didn't settle the saddle in 10 steps from the learned potential's structure.", "In the supercell the potential has 0.69 eV for the saddle that limits its own easiest path, and on the same structures, with no atom moved, a second potential, PET-OMat, has 0.81 eV.", "The search follows a limited number of forms and hops, and can miss a lower path. Of 10 candidate hops, 8 were followed to a saddle."]}, "run_times": {"this_property": ["The learned potential PET-MAD, relaxations and nudged elastic bands for an interstitial's hops (49 atoms, at least 8 paths, minima and saddles relaxed again with 289 atoms): 24 min on 16 vCPUs (AMD EPYC).", "The learned potential PET-MAD, finite-difference Hessian to precondition DFT's steps, 4 runs (49 atoms): 34 to 55 s each on 4 vCPUs (AMD EPYC), summing to 3.0 min.", "r²SCAN single point, 11 runs (49 atoms, 1 k-point, charged cell): 9 to 13 s each on 4 vCPUs (AMD EPYC), summing to 2.0 min.", "Together these used 6.7 vCPU-hours."]}}